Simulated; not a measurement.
{"formula": "Co3Ge4", "space_group": "Pnma", "property": "electric field gradients and quadrupole couplings", "method": {"name": "r²SCAN", "program": "dft", "known_error": "In our tests on 74 crystals, 83 quadrupole couplings of various elements lay typically 10% from the measured ones, and within 25% four times in five, though small ones can be far off."}, "notes": ["The gradients are for atoms at rest. Vzz is the tensor's principal value of largest size. A coupling is the size of eQVzz/h, for the isotope's tabulated quadrupole moment Q (Stone, IAEA, INDC(NDS)-0833, 2021). A site's number counts its element's sites in the structure's order.", "The remaining notes are on the crystal's structure and ground state.", "r²SCAN puts the magnetic metals Cr, Fe and Co too low in energy beside many of their compounds, so one that has been made can seem unstable, most of all where that element is among its competing phases."], "caution": "Some of these results are doubtful; see the notes after them.", "values": {"sites": {"Co1": {"Vzz_1e21_V_per_m2": 2.62, "asymmetry": 0.71, "Vzz_axis": "at 65° to its shortest bond (to Ge)", "isotope": "59Co", "quadrupole_coupling_size_MHz": 26.6, "highest_NQR_line_MHz": 5.4}, "Co2": {"Vzz_1e21_V_per_m2": -1.61, "asymmetry": 0.99, "isotope": "59Co", "quadrupole_coupling_size_MHz": 16.3, "highest_NQR_line_MHz": 3.13}, "Co3": {"Vzz_1e21_V_per_m2": -3.23, "asymmetry": 0.33, "Vzz_axis": "at 53° to its shortest bond (to Ge)", "isotope": "59Co", "quadrupole_coupling_size_MHz": 32.8, "highest_NQR_line_MHz": 6.94}, "Ge1": {"Vzz_1e21_V_per_m2": -10.8, "asymmetry": 0.94, "isotope": "73Ge", "quadrupole_coupling_size_MHz": 51.4, "highest_NQR_line_MHz": 7.91}, "Ge2": {"Vzz_1e21_V_per_m2": 10.9, "asymmetry": 0.47, "isotope": "73Ge", "quadrupole_coupling_size_MHz": 51.7, "highest_NQR_line_MHz": 8.46}, "Ge3": {"Vzz_1e21_V_per_m2": 11.8, "asymmetry": 0.87, "isotope": "73Ge", "quadrupole_coupling_size_MHz": 55.7, "highest_NQR_line_MHz": 8.69}, "Ge4": {"Vzz_1e21_V_per_m2": -3.38, "asymmetry": 0.65, "isotope": "73Ge", "quadrupole_coupling_size_MHz": 16.0, "highest_NQR_line_MHz": 2.58}}}, "structure": {"cell": {"a": 18.575, "b": 3.575, "c": 5.692}, "sites": [["Co", "4c", 0.0337, 0.25, 0.1798], ["Co", "4c", 0.1761, 0.25, 0.0015], ["Co", "4c", 0.3237, 0.25, 0.1239], ["Ge", "4c", 0.1449, 0.25, 0.3865], ["Ge", "4c", 0.2629, 0.25, 0.7105], ["Ge", "4c", 0.41, 0.25, 0.4368], ["Ge", "4c", 0.4504, 0.25, 0.9784]], "relaxed_in": "r²SCAN", "starting_structure": "a guess, made by putting other elements into a known structure and scaling its cell"}, "ground_state": {"method": "r²SCAN", "program": "dft", "energy_above_hull_meV_per_atom": 88, "magnetic_order": "none"}, "notes_on_the_results": {"notes": ["At Co2, a coarser mesh of k-points changes the gradient by 6%.", "By Löwdin's projections, Co1's d orbitals hold 8.01 electrons, and dxy + dx²−y² − (dxz + dyz)/2 − dz² is +0.10, with z along the axis of Vzz; Co2's d orbitals hold 8.03 electrons, and dxy + dx²−y² − (dxz + dyz)/2 − dz² is +0.03, with z along the axis of Vzz; Co3's d orbitals hold 8.03 electrons, and dxy + dx²−y² − (dxz + dyz)/2 − dz² is −0.06, with z along the axis of Vzz. These counts move charge from anions to cations, so they compare only between sites with like neighbours, and to about 0.03 electron. A positive imbalance makes Vzz more positive, but uneven p orbitals, which aren't counted, often outweigh it.", "At Ge1, Ge2, Ge3 and Ge4, a coarser mesh of k-points may change the gradient by up to a quarter, or by 0.04 × 10²¹ V/m² where it is small.", "Where the asymmetry is near 1, Vzz's sign and axis say little.", "The remaining notes are on the crystal's structure and ground state.", "Another structure of this formula, one from Alexandria in space group C2/m, lies 11 meV per atom below the crystal."]}, "run_times": {"this_property": ["r²SCAN single point with electric field gradients, 2 runs (28 atoms): 50 s (144 k-points) and 88 s (264 k-points) on 16 vCPUs (Intel Xeon).", "r²SCAN single point (28 atoms, 252 k-points): 99 s on 16 vCPUs (Intel Xeon).", "Together these used 63 vCPU-minutes."]}}